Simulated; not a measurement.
{"formula": "MgCd3(CO3)4", "space_group": "R-3", "property": "relaxed structure and formation energy", "method": {"name": "r²SCAN", "program": "dft", "known_error": "On oxides and halides in our tests, it missed measured formation enthalpies by 0.07 eV per atom and volumes by 1% on average. Its competing phases and elements may have used any of our builds. Put on one zero, their energies agreed within 0.13 meV per atom in nine of ten, but about one magnetic run in fifty ended in another state."}, "notes": ["A learned potential took the relaxation's first steps, and DFT finished it. No distortion of lower symmetry was looked for, except any that an order of spins or orbitals brings, so the crystal may be unstable against one.", "The hull is built from a list of measured and predicted phases of these elements, in the same method. Most of those were relaxed by a learned potential and then loosely by DFT, which in a few left the potential's cell as it was.", "A label such as Cd1 counts that element's sites, in the structure's order.", "The formation energy is relative to hcp Mg, hcp Cd, graphite and O₂ molecules.", "Our list of phases has no other structure of this formula, so none was compared.", "The relaxed crystal is itself among the listed phases, one from the Materials Project.", "The gap in r²SCAN is typically 20 to 30% too narrow, by our tests."], "caution": "Some of these results are doubtful; see the notes after them.", "values": {"formation_energy_eV_per_atom": -1.685, "energy_above_hull_meV_per_atom": 2, "cohesive_energy_eV_per_atom": 5.16, "band_gap_eV": 3.75, "density_g_per_cm3": 4.59, "volume_Å3_per_atom": 10.89, "magnetic_order": "none", "dimensions_of_bonding": 3, "is_polar": false, "nearest_neighbours_Å": {"C–O": 1.28, "Mg–O": 2.09, "Cd–O": 2.29}, "neighbours": {"Mg": "6 O at 2.09 Å [MgO₆ octahedron]", "Cd1 and Cd2": "6 O at 2.29 to 2.33 Å [CdO₆ octahedron, angles 86 to 93°]", "C1 and C2": "3 O at 1.28 to 1.29 Å", "O1": "1 C at 1.28 Å and 2 Cd at 2.29 Å", "O2": "1 C at 1.29 Å, 1 Mg at 2.09 Å and 1 Cd at 2.33 Å"}, "shortest_distances_of_other_pairs_Å": {"Mg–Cd": 3.77, "Cd–Cd": 3.97}, "lowest_mixture_of_other_formulas": [{"formula": "CdCO3", "space_group": "R-3c", "share_of_atoms": 0.5, "formation_energy_eV_per_atom": -1.508, "structure_is_from": "the Materials Project"}, {"formula": "MgCd(CO3)2", "space_group": "R-3", "share_of_atoms": 0.5, "formation_energy_eV_per_atom": -1.867, "structure_is_from": "the Materials Project"}], "energy_above_that_mixture_meV_per_atom": 2}, "structure": {"cell": {"a": 4.859, "c": 31.943}, "sites": [["Mg", "3a", 0, 0, 0], ["Cd", "3b", 0, 0, 0.5], ["Cd", "6c", 0, 0, 0.2545], ["C", "6c", 0, 0, 0.1233], ["C", "6c", 0, 0, 0.3709], ["O", "18f", 0.0045, 0.2666, 0.8767], ["O", "18f", 0.0331, 0.7534, 0.6289]], "relaxed_in": "r²SCAN", "before_relaxation": {"source": "a calculated one from the Materials Project", "space_group": "R-3", "cell": {"a": 4.939, "c": 32.366}, "sites": [["Mg", "3a", 0, 0, 0], ["Cd", "3b", 0, 0, 0.5], ["Cd", "6c", 0, 0, 0.2538], ["C", "6c", 0, 0, 0.124], ["C", "6c", 0, 0, 0.3714], ["O", "18f", 0.0053, 0.2651, 0.876], ["O", "18f", 0.0333, 0.7549, 0.6285]]}}, "notes_on_the_results": {"notes": ["Through its 6 O, Mg shares corners with 6 Cd and 6 C. Through its 6 O, Cd1 shares corners with 6 Cd (Cd–O–Cd 120°) and 6 C. Through its 6 O, Cd2 shares corners with 3 Mg, 3 Cd (Cd–O–Cd 120°) and 6 C. Through its 3 O, C1 shares corners with 6 Cd. Through its 3 O, C2 shares corners with 3 Mg and 3 Cd.", "No moments survive from a start with parallel spins.", "Whether the band gap is direct is left open, since the calculated cell is nearly 2 copies of a smaller one, whose bands it folds together."]}, "run_times": {"relaxation_and_ground_state": ["r²SCAN single point (20 atoms, 49 k-points, spin-polarised): 13 s on 4 vCPUs (Intel Xeon).", "r²SCAN single point (20 atoms, 242 k-points): 8 s on 16 vCPUs (Intel Xeon).", "r²SCAN relaxation (20 atoms, 49 k-points, 5 steps): 11 s on 16 vCPUs (AMD EPYC).", "r²SCAN single point with band energies (20 atoms, 49 k-points, bands at 69 k-points): 7 s on 16 vCPUs (Intel Xeon).", "r²SCAN single point with band energies, 2 runs (20 atoms, 49 k-points): 6 s (bands at 15 k-points) and 24 s (bands at 25 k-points) on 4 vCPUs.", "Together these used 9.8 vCPU-minutes."]}}